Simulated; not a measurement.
{"formula": "CdSiAsP", "space_group": "I2_12_12_1", "property": "point defect", "of": {"defect": "Li on Cd's site"}, "method": {"name": "DD-RSH-CAM supercell at one k-point, with the atoms held where r²SCAN left them after a search in PBEsol, and corrected for its size", "program": "VASP 6.6.1, with our DFT code for the band gap and the permittivities, and pydefect 0.10.1 for the correction", "known_error": "Four deep acceptors' levels were 0.4 to 1.2 eV deeper than measured."}, "notes": ["Charges from +1 to −1 were calculated, in a supercell of 48 atoms whose images lie 10.7 Å apart. There, at one mean-value k-point, away from Γ, VASP relaxed seven defect structures with PBEsol, and then, with r²SCAN, the best at each charge that the defect held. A relaxation stops, often at its first step in the second functional, once it is predicted to gain under 4 meV more in the first or 8 meV in the second, and that gain is counted. One that runs out of steps may have up to 50 meV left. The size correction (after Kumagai and Oba) uses a static permittivity of 12.6 to 13.2 by axis.", "This Li has no valence electron left to give once the defect's charge is −1, so at +1 the further holes are on the host's atoms, some of which may have formed a new bond. Only the nearest neighbours are listed, so longer bonds may be left out.", "The remaining notes are on the crystal's structure and ground state.", "The gap in r²SCAN is typically 20 to 30% too narrow, by our tests."], "caution": "Some of these results are doubtful; see the notes after them.", "structure": {"cell": {"a": 5.766, "b": 5.846, "c": 10.705}, "sites": [["Cd", "4c", 0, 0.25, 0.1173], ["Si", "4c", 0, 0.25, 0.6208], ["As", "4a", 0.2884, 0, 0.25], ["P", "4b", 0.25, 0.5485, 0]], "relaxed_in": "r²SCAN", "starting_structure": "a calculated one, made by putting other elements into a structure from the Materials Project or the Crystallography Open Database and relaxing it with the learned potential PET-OMat"}, "values": {"host_band_gap_eV": 1.84, "stable_charges": [1, -1], "further_charges_may_be_stable": true, "transition_levels": [{"charges": "+1/-1", "above_valence_band_eV": 0.07, "below_conduction_band_eV": 1.78}]}, "ground_state": {"method": "r²SCAN", "program": "our DFT code", "energy_above_hull_meV_per_atom": 6, "magnetic_order": "none"}, "notes_on_the_results": {"notes": ["VASP then ran DD-RSH-CAM on three of the defect's structures and on the perfect cell, with the atoms held. Those are the states that were stable in r²SCAN or might become so, and the hybrid hasn't tested any other charge. The valence-band top is the perfect cell's highest level, moved by r²SCAN's step from its k-point to the true top, and the gap of 1.8 eV is DD-RSH-CAM's by our DFT code. DD-RSH-CAM's share of exact exchange falls from 100% at short range to 10% at long range, which is the inverse of the crystal's electronic permittivity, and is half way between at 0.4 Å.", "As the Fermi level rises through the gap, the defect's charge goes from +1 to −1. (+1/−1) lies 0.07 eV above the valence-band top and 1.78 eV below the conduction-band bottom. It takes more than one electron at once, but there the charge 0 lies 0.04 eV higher by a hydrogen-like estimate, so near that a negative U isn't shown.", "Counting from the valence-band top, the study from r²SCAN's energies, in HSE06's gap of 1.8 eV, has (0/−1) shallow, about 0.027 eV from the valence-band top by a hydrogen-like model.", "At a charge of −1, it has 2 P at 2.49 Å and 2 As at 2.52 Å, where Cd had 2 P at 2.59 Å and 2 As at 2.63 Å. At a charge of +1, it has 2 P at 2.43 to 2.49 Å and 2 As at 2.53 Å, where Cd had 2 P at 2.59 Å and 2 As at 2.63 Å, and 2 P atoms have moved 0.8 Å off their sites.", "In DD-RSH-CAM some of the charge is in a band at a charge of 0, so that state is left out.", "These further numbers aren't settled. A state at a charge of 0 isn't counted, since some of the charge is in a band. If it is counted, then by DD-RSH-CAM's own states, at +1, 0 and −1, (+1/0) lies 0.00 eV above the valence-band top, and (0/−1) lies 0.13 eV above the valence-band top. The energy of so spread a hole depends on the cell. At its one k-point, the perfect crystal's highest filled level lies 0.21 eV below the valence-band top, and the hole gains up to 0.18 eV by exchange with itself.", "A charge of 0 came out stable in r²SCAN, and here its energy is only an estimate, so the level that skips it may be false.", "The level (+1/−1) lies so near the valence-band top that the charge +1 may not be stable."]}, "run_times": {"this_property": ["Our DFT code, r²SCAN DFPT permittivity and Born charges with their ground state (8 atoms, 128 k-points, further k-points of its own for the field's response): 25 s on 16 vCPUs (AMD EPYC).", "Our DFT code, RPA@r²SCAN dielectric matrix at one q-point with its ground state (8 atoms, 4 k-points, 753 empty bands, 150 eV screening cutoff): 13 s on 16 vCPUs (AMD EPYC).", "Our DFT code, DD-RSH-CAM single point (8 atoms, 75 k-points): 42 s on 16 vCPUs (AMD EPYC).", "Our DFT code, DD-RSH-CAM's screened stand-in single point with band energies (8 atoms, 75 k-points, bands at 5 k-points): 74 s on 16 vCPUs (AMD EPYC).", "Our DFT code, r²SCAN single point (8 atoms, 72 k-points): 8 s on 4 vCPUs (AMD EPYC).", "Our DFT code, HSE06 single point with band energies (8 atoms, 75 k-points, bands at 5 k-points): 75 s on 16 vCPUs (AMD EPYC).", "Our DFT code, r²SCAN single point with band energies (8 atoms, 5×5×5 k-mesh, bands at 4 k-points): 13 s on 4 vCPUs (AMD EPYC).", "Our DFT code, r²SCAN DFPT Γ-point phonons, permittivity and Born charges with their ground state (8 atoms, 128 k-points, further k-points of its own for the field's response): 43 s on 16 vCPUs (AMD EPYC).", "pydefect, finite-size charge corrections, 8 runs: 1 to 2 s each on 4 vCPUs, summing to 15 s.", "Its runs, timed or not, include those on the perfect crystal, and the semilocal search for the defect's structures."]}}